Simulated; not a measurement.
{"formula": "Rb2LiPSe4", "space_group": "Fddd", "property": "relaxed structure and formation energy", "method": {"name": "r²SCAN+rVV10", "program": "dft"}, "notes": ["A learned potential took the relaxation's first steps, and DFT finished it. No distortion of lower symmetry was looked for, except any that an order of spins or orbitals brings, so the crystal may be unstable against one.", "The hull is built from a list of measured and predicted phases of these elements, in the same method. Most of those were relaxed by a learned potential and then loosely by DFT, which in a few left the potential's cell as it was.", "The formation energy is relative to bcc Rb, bcc Li, black P (measured enthalpies usually start from red P or else from white P, which lies higher) and trigonal Se.", "Our list of phases has no other structure of this formula, so none was compared.", "The gap in r²SCAN+rVV10 is typically 20 to 30% too narrow, by our tests."], "values": {"formation_energy_eV_per_atom": -0.976, "energy_above_hull_meV_per_atom": 32, "cohesive_energy_eV_per_atom": 3.18, "band_gap_eV": 2.02, "gap_is_direct": false, "least_direct_gap_eV": 2.07, "density_g_per_cm3": 3.57, "volume_Å3_per_atom": 30.53, "magnetic_order": "none", "dimensions_of_bonding": 3, "is_polar": false, "nearest_neighbours_Å": {"P–Se": 2.21, "Li–Se": 2.51, "Rb–Se": 3.47}, "neighbours": {"Rb": "8 Se at 3.47 to 3.85 Å", "Li": "4 Se at 2.51 Å [LiSe₄ tetrahedron, angles 92 to 119°]", "P": "4 Se at 2.21 Å", "Se": "1 P at 2.21 Å, 1 Li at 2.51 Å and 4 Rb at 3.47 to 3.85 Å"}, "shortest_distances_of_other_pairs_Å": {"Rb–P": 4.04}, "lowest_mixture_of_other_formulas": [{"formula": "Rb3PSe4", "space_group": "Pnma", "share_of_atoms": 0.571, "formation_energy_eV_per_atom": -1.056, "structure_is_from": "Alexandria"}, {"formula": "Li4P2Se6", "space_group": "P-3m1", "share_of_atoms": 0.214, "formation_energy_eV_per_atom": -0.858, "structure_is_by_analogy": true}, {"formula": "Rb4P2Se9", "space_group": "C2/c", "share_of_atoms": 0.134, "formation_energy_eV_per_atom": -0.794, "structure_is_from": "the Materials Project"}, {"formula": "Li2Se", "space_group": "Fm-3m", "share_of_atoms": 0.08, "formation_energy_eV_per_atom": -1.42, "structure_is_from": "the Materials Project"}], "energy_above_that_mixture_meV_per_atom": 32}, "structure": {"origin_choice": 2, "cell": {"a": 6.002, "b": 13.322, "c": 24.437}, "sites": [["Rb", "16g", 0.125, 0.125, 0.3047], ["Li", "8a", 0.125, 0.125, 0.125], ["P", "8b", 0.125, 0.125, 0.625], ["Se", "32h", 0.0856, 0.2784, 0.8228]], "relaxed_in": "r²SCAN+rVV10", "before_relaxation": {"source": "a calculated one from the Alexandria database", "space_group": "Fddd", "origin_choice": 2, "cell": {"a": 6.117, "b": 13.852, "c": 25.084}, "sites": [["Rb", "16g", 0.125, 0.125, 0.3069], ["Li", "8a", 0.125, 0.125, 0.125], ["P", "8b", 0.125, 0.125, 0.625], ["Se", "32h", 0.0834, 0.2807, 0.8238]]}}, "notes_on_the_results": {"notes": ["Through its 4 Se, Li shares edges with 2 P. Through its 4 Se, P shares edges with 2 Li. That count leaves out Rb.", "No moments survive from a start with parallel spins.", "The band gap is indirect, from Γ to a point near k = (0.47, 0, 0). The least direct gap lies at a point near k = (0.5, 0.03, 0.03). Here k is in the reciprocal axes of the conventional cell."], "on_the_method": {"known_error": "On compounds with a large volume per atom in our tests, it missed measured formation enthalpies by 0.06 eV per atom and volumes by 1.7% on average. Its competing phases and elements may have used any of our builds. Put on one zero, their energies agreed within 0.13 meV per atom in nine of ten, but about one magnetic run in fifty ended in another state."}}, "run_times": {"relaxation_and_ground_state": ["The learned potential PET-MAD, first guess at the structure, which DFT may not use (16 atoms): 16 s on 4 vCPUs (Intel Xeon).", "r²SCAN+rVV10 single point (16 atoms, 20 k-points, spin-polarised): 30 s on 4 vCPUs (Intel Xeon).", "r²SCAN+rVV10 single point (16 atoms, 80 k-points): 11 s on 16 vCPUs (Intel Xeon).", "r²SCAN+rVV10 relaxation (16 atoms, 20 k-points, 6 steps): 17 s on 16 vCPUs (Intel Xeon).", "r²SCAN+rVV10 single point with band energies, 3 runs (16 atoms, 20 k-points): from 6 s (bands at 15 k-points) to 14 s (bands at 45 k-points) on 16 vCPUs (Intel Xeon), summing to 30 s.", "Together these used 19 vCPU-minutes."]}}